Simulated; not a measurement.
{"formula": "PdPtSb6", "space_group": "C2/m", "property": "Mössbauer parameters", "of": {"nucleus": "121Sb"}, "method": {"name": "r²SCAN+rVV10", "program": "dft", "known_error": "In our tests its isomer shifts missed 16 measured ones by 0.5 mm/s on average, and its quadrupole couplings missed 83 measured ones of various elements, three of them Sb's, by 10% in the median."}, "notes": ["The parameters are for atoms at rest. Velocities are for the γ ray of 37.13 keV. The coupling is eQVzz, for the ground level's tabulated quadrupole moment Q of −543 mb (Stone, IAEA, INDC(NDS)-0833, 2021). A site's number counts its element's sites in the structure's order.", "The isomer shift is against InSb, from the density at the nucleus by a straight line that is fitted to the measured shifts of 16 sites. In our tests that line put InSb itself at +0.47 mm/s, and not at zero. How well it ranks similar crystals hasn't been tested.", "Spin–orbit coupling is left out, which can move the gradients at and beside Pt and Sb. In our tests it moved some heavy elements' by next to nothing, and Bi's in Bi₂Se₃ by over half.", "Where the asymmetry is near 1, the signs and Vzz's axis say little."], "caution": "Some of these results are doubtful; see the notes after them.", "values": {"sites": {"Sb1": {"isomer_shift_mm_per_s": -1.69, "quadrupole_coupling_mm_per_s": -3.87, "Vzz_1e21_V_per_m2": 8.82, "asymmetry": 0.93, "Vzz_axis": "along a"}, "Sb2": {"isomer_shift_mm_per_s": -1.37, "quadrupole_coupling_mm_per_s": -3.16, "Vzz_1e21_V_per_m2": 7.22, "asymmetry": 0.87, "Vzz_axis": "at 90° to its shortest bond (to Pt)"}, "Sb3": {"isomer_shift_mm_per_s": -1.54, "quadrupole_coupling_mm_per_s": 3.46, "Vzz_1e21_V_per_m2": 7.89, "asymmetry": 0.97}, "Sb4": {"isomer_shift_mm_per_s": -1.54, "quadrupole_coupling_mm_per_s": 3.55, "Vzz_1e21_V_per_m2": 8.09, "asymmetry": 0.98}}, "mean_isomer_shift_mm_per_s": -1.54}, "structure": {"cell": {"a": 13.335, "b": 9.452, "c": 9.462, "beta": 134.7}, "sites": [["Pd", "4e", 0.25, 0.25, 0], ["Pt", "4f", 0.25, 0.25, 0.5], ["Sb", "4i", 0.1538, 0, 0.8099], ["Sb", "4i", 0.157, 0, 0.5063], ["Sb", "8j", 0.0004, 0.3463, 0.6561], ["Sb", "8j", 0.1533, 0.156, 0.154]], "relaxed_in": "r²SCAN+rVV10", "starting_structure": "a calculated one from the Alexandria database"}, "ground_state": {"method": "r²SCAN+rVV10", "program": "dft", "energy_above_hull_meV_per_atom": 68, "magnetic_order": "none"}, "notes_on_the_results": {"notes": ["At Sb3 the asymmetry is so near 1 that the quadrupole coupling and Vzz have no sign.", "At Sb4 the asymmetry is so near 1 that the quadrupole coupling and Vzz have no sign.", "By Löwdin's projections, Sb1's valence shell holds 1.75 s and 3.25 p electrons, of which the p orbital along the axis of Vzz holds 1.02 electrons, and the two across it 1.12 each on average; Sb3's valence shell holds 1.75 s and 3.24 p electrons, of which the p orbital along the axis of Vzz holds 1.15 electrons, and the two across it 1.04 each on average; Sb4's valence shell holds 1.75 s and 3.24 p electrons, of which the p orbital along the axis of Vzz holds 1.15 electrons, and the two across it 1.04 each on average. These counts move charge from anions to cations, so they compare only between sites with like neighbours, and to about 0.03 electron. In our tests an imbalance of under 0.2 electron followed the gradient poorly. In a few test crystals an s electron was worth about −19 mm/s of shift, and a p electron +1."]}, "run_times": {"this_property": ["r²SCAN+rVV10 single point with electric field gradients, 2 runs (16 atoms): 14 s (6×6×6 k-mesh) and 26 s (500 k-points) on 16 vCPUs (AMD EPYC).", "r²SCAN+rVV10 single point (16 atoms, 6×6×6 k-mesh): 29 s on 16 vCPUs (AMD EPYC).", "Together these used 18 vCPU-minutes."]}}